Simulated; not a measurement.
{"series": "CH2CH2I* → C2H4* + I*, on the clean faces of conductors", "what_changes": "the face", "about": "These values are gathered from the members' own records, and the series may have further members that aren't given here. A pair of members is compared in the methods that have both. The methods disagree on it if two put it in opposite orders, each by more than any stated margin, and it's otherwise too close to tell if one is within that margin. Signs are counted likewise. A percentage is null where the mean size is within the margin. Agreement between methods doesn't show that they're right.", "quantities": [{"quantity": "the reaction's energy, in eV", "methods_and_checks": ["Plane-wave PAW DFT. rev-vdW-DF2 made the structures and vibrations, from starts that learned potentials proposed, and r²SCAN+rVV10, optB88-vdW and RPBE are single points on those structures. optB88-vdW is close kin to rev-vdW-DF2, so their agreement shows little, and RPBE has no dispersion, so it binds large fragments too weakly. A star marks what is adsorbed. Each fragment is alone in its cell on a clean face, where a film that grows is crowded and rough. Energies are electronic, with no zero-point energy unless they say so. Against 9 binding energies of H, O and small molecules on Ru, Rh and Ir, derived from measurements, the mean absolute error was 0.33 eV (29% of the mean size) in rev-vdW-DF2, 0.49 (43%) in r²SCAN+rVV10, 0.33 (29%) in optB88-vdW and 0.29 (25%) in RPBE. In rev-vdW-DF2, all of them were too strong. RPBE's error is mostly that of NH₃ and two alkanes, which it binds too weakly or not at all. In rev-vdW-DF2, 7 differences between them of over 0.2 eV (0.61 on average) were 25% off, and 100% had the right sign. So rev-vdW-DF2 missed our pass mark (0.2 eV and 25%, with differences under 50% off and 85% right in sign). Trends between faces are barely tested. No measured case had a halogen, a precursor or a large ligand, or was on Mo or a compound."], "members": [{"member": "Ir(111)", "rev-vdW-DF2": -1.45, "r²SCAN+rVV10": -1.58, "optB88-vdW": -1.37, "RPBE": -1.31}, {"member": "Ni(111)", "rev-vdW-DF2": -2.23, "r²SCAN+rVV10": -2.45, "optB88-vdW": -2.16, "RPBE": -1.78}, {"member": "Pt(111)", "rev-vdW-DF2": -1.43, "r²SCAN+rVV10": -1.6, "optB88-vdW": -1.41, "RPBE": -1.35}], "agreement": {"margin": 0.05, "all methods but RPBE": {"on_each_member's_sign": {"agree": 3, "disagree": 0}, "on_each_pair's_order": {"agree": 2, "disagree": 0, "too_close_to_tell": 1}}, "all methods": {"on_each_member's_sign": {"agree": 3, "disagree": 0}, "on_each_pair's_order": {"agree": 2, "disagree": 0, "too_close_to_tell": 1}}, "r²SCAN+rVV10 against rev-vdW-DF2": {"on_each_member's_sign": {"agree": 3, "disagree": 0}, "on_each_pair's_order": {"agree": 2, "disagree": 0, "too_close_to_tell": 1}, "mean_difference": -0.173, "mean_absolute_difference_as_percent_of_the_mean_size": 10.2, "mean_absolute_difference_in_changes_between_members_as_percent_of_their_mean_size": 11.3}, "optB88-vdW against rev-vdW-DF2": {"on_each_member's_sign": {"agree": 3, "disagree": 0}, "on_each_pair's_order": {"agree": 2, "disagree": 0, "too_close_to_tell": 1}, "mean_difference": 0.0567, "mean_absolute_difference_as_percent_of_the_mean_size": 3.3, "mean_absolute_difference_in_changes_between_members_as_percent_of_their_mean_size": 7.5}, "RPBE against rev-vdW-DF2": {"on_each_member's_sign": {"agree": 3, "disagree": 0}, "on_each_pair's_order": {"agree": 2, "disagree": 0, "too_close_to_tell": 1}, "mean_difference": 0.223, "mean_absolute_difference_as_percent_of_the_mean_size": 13.1, "mean_absolute_difference_in_changes_between_members_as_percent_of_their_mean_size": 46.3}}}, {"quantity": "the barrier, as the rise from the reactants to the highest of them, the top and the products, in eV", "methods_and_checks": ["Plane-wave PAW DFT. rev-vdW-DF2 made the structures and vibrations, from starts that learned potentials proposed, and r²SCAN+rVV10, optB88-vdW and RPBE are single points on those structures. optB88-vdW is close kin to rev-vdW-DF2, so their agreement shows little, and RPBE has no dispersion, so it binds large fragments too weakly. A star marks what is adsorbed. Each fragment is alone in its cell on a clean face, where a film that grows is crowded and rough. Energies are electronic, with no zero-point energy unless they say so. Against 15 barriers of small molecules on Ru, Rh, Ir and NiAl, derived from measurements (three are those of functionals that match molecular beams, one of them RPBE), the mean absolute error was 0.41 eV (46% of the mean size) in rev-vdW-DF2, 0.50 (55%) in r²SCAN+rVV10, 0.35 (39%) in optB88-vdW and 0.16 (18%) in RPBE. On average rev-vdW-DF2 put the 7 from the gas 0.56 eV (77%) too low, the 5 splittings on the surface 0.29 eV (31%) too low and the 3 recombinations 0.28 eV (22%) too high. In rev-vdW-DF2, 29 differences between them of over 0.2 eV (0.87 on average) were 58% off, and 86% had the right sign. So rev-vdW-DF2 missed our pass mark (0.2 eV and 25%, with differences under 50% off and 85% right in sign). RPBE met it. Trends between faces are barely tested. No measured case had a halogen, a precursor or a large ligand, or was on Mo or a silicide."], "members": [{"member": "Ir(111)", "rev-vdW-DF2": 0.04, "r²SCAN+rVV10": 0.04, "optB88-vdW": 0.1, "RPBE": 0.13}, {"member": "Ni(111)", "note": "The saddle's mode hardly changes the reacting C–I distance, so it's mainly another motion, such as a turn, a slide or an approach to the slab.", "rev-vdW-DF2": 0.09, "r²SCAN+rVV10": 0.1, "optB88-vdW": 0.1, "RPBE": 0.24}, {"member": "Pt(111)", "rev-vdW-DF2": 0.06, "r²SCAN+rVV10": 0.06, "optB88-vdW": 0.05, "RPBE": 0.06}], "agreement": {"margin": 0.05, "all methods but RPBE": {"on_each_member's_sign": {"agree": 1, "disagree": 0, "too_close_to_tell": 2}, "on_each_pair's_order": {"agree": 0, "disagree": 0, "too_close_to_tell": 3}}, "all methods": {"on_each_member's_sign": {"agree": 1, "disagree": 0, "too_close_to_tell": 2}, "on_each_pair's_order": {"agree": 0, "disagree": 0, "too_close_to_tell": 3}}, "r²SCAN+rVV10 against rev-vdW-DF2": {"on_each_member's_sign": {"agree": 2, "disagree": 0, "too_close_to_tell": 1}, "on_each_pair's_order": {"agree": 0, "disagree": 0, "too_close_to_tell": 3}, "mean_difference": 0.00333, "mean_absolute_difference_as_percent_of_the_mean_size": 5.3, "mean_absolute_difference_in_changes_between_members_as_percent_of_their_mean_size": null}, "optB88-vdW against rev-vdW-DF2": {"on_each_member's_sign": {"agree": 1, "disagree": 0, "too_close_to_tell": 2}, "on_each_pair's_order": {"agree": 0, "disagree": 0, "too_close_to_tell": 3}, "mean_difference": 0.02, "mean_absolute_difference_as_percent_of_the_mean_size": 42.1, "mean_absolute_difference_in_changes_between_members_as_percent_of_their_mean_size": null}, "RPBE against rev-vdW-DF2": {"on_each_member's_sign": {"agree": 2, "disagree": 0, "too_close_to_tell": 1}, "on_each_pair's_order": {"agree": 0, "disagree": 0, "too_close_to_tell": 3}, "mean_difference": 0.08, "mean_absolute_difference_as_percent_of_the_mean_size": 126.3, "mean_absolute_difference_in_changes_between_members_as_percent_of_their_mean_size": null}}}]}